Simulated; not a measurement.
{"formula": "CsRb3Np2Te6", "space_group": "C2/m", "property": "electric field gradients and quadrupole couplings", "method": {"name": "r²SCAN+rVV10", "program": "dft", "known_error": "In our tests on 74 crystals, none a known magnet or with a U, 83 quadrupole couplings lay typically 10% from the measured ones, but small ones can be far off, and in four salts with nearly degenerate d orbitals Fe's Mössbauer splittings were mostly 1.6 to 3 times too large."}, "notes": ["The gradients are for atoms at rest. Vzz is the tensor's principal value of largest size. A coupling is the size of eQVzz/h, for the isotope's tabulated quadrupole moment Q (Stone, IAEA, INDC(NDS)-0833, 2021). A site's number counts its element's sites in the structure's order.", "Spin–orbit coupling is left out, which can move the gradients at and beside Np and Te. In our tests it moved some heavy elements' by next to nothing, and Bi's in Bi₂Se₃ by over half.", "The gradients are those of the magnetic state, whose order, uneven filling of the orbitals or slight distortion can give a site a gradient or an asymmetry that the structure's symmetry forbids. Where it makes a site's atoms differ, the largest is given. An NQR line leaves out the hyperfine field of that order, which would split it.", "The remaining notes are on the crystal's structure and ground state.", "A partly filled 5f shell has several states in r²SCAN, and a calculation can end in one that is up to 0.1 eV per atom above the lowest, with another gap and another ranking of the magnetic orders. In our tests, r²SCAN's volumes for metals with moments on uranium, plutonium or americium ran from 6% too small to 15% too large.", "The ground state's moments on neptunium are the spins alone, without the orbital moments that spin–orbit coupling brings. The real moments on neptunium, and their order, may be quite different, and in many such metals they vanish.", "DFT can miss strong correlation in the 5f bands of neptunium, so the real states at the Fermi level may be quite different.", "r²SCAN+rVV10 can give a metal moments that are too large, or that the real one lacks, and can choose the wrong order."], "caution": "Some of these results are doubtful; see the notes after them.", "structure": {"cell": {"a": 21.613, "b": 4.652, "c": 10.306, "beta": 105.91}, "sites": [["Cs", "2a", 0, 0, 0], ["Rb", "2c", 0, 0, 0.5], ["Rb", "4i", 0.3469, 0, 0.1616], ["Np", "4i", 0.3261, 0, 0.6582], ["Te", "4i", 0.1797, 0, 0.1439], ["Te", "4i", 0.1771, 0, 0.5544], ["Te", "4i", 0.467, 0, 0.7194]], "relaxed_in": "r²SCAN+rVV10", "starting_structure": "a calculated one from the Alexandria database"}, "values": {"sites": {"Cs": {"Vzz_1e21_V_per_m2": -8.35, "asymmetry": 0.5, "isotope": "133Cs", "quadrupole_coupling_size_MHz": 0.693, "highest_NQR_line_MHz": 0.145}, "Rb1": {"Vzz_1e21_V_per_m2": 6.1, "asymmetry": 0.35, "Vzz_axis": "at 82° to its shortest bond (to Te)", "isotope": "87Rb", "quadrupole_coupling_size_MHz": 19.7, "highest_NQR_line_MHz": 10.0}, "Rb2": {"Vzz_1e21_V_per_m2": 2.94, "asymmetry": 0.58, "Vzz_axis": "along b", "isotope": "87Rb", "quadrupole_coupling_size_MHz": 9.5, "highest_NQR_line_MHz": 5.01}, "Np": {"Vzz_1e21_V_per_m2": null}, "Te1": {"Vzz_1e21_V_per_m2": -7.86, "asymmetry": 0.21}, "Te2": {"Vzz_1e21_V_per_m2": -7.0, "asymmetry": 0.65}, "Te3": {"Vzz_1e21_V_per_m2": -8.35, "asymmetry": 0.39}}}, "ground_state": {"method": "r²SCAN+rVV10", "program": "dft", "energy_above_hull_meV_per_atom": 93, "magnetic_order": "antiferromagnetic", "kind_of_order_is_decided_in_this_method": false}, "notes_on_the_results": {"notes": ["In 10²¹ V/m², Vzz comes out as +10.8 (asymmetry 0.95) at Np. That isn't given as a value, since the f shell may be partly filled, and this calculation can't be relied on for which of its orbitals are filled.", "At Cs, Te1, Te2 and Te3, a coarser mesh of k-points may change the gradient by up to a quarter, or by 0.04 × 10²¹ V/m² where it is small.", "Where the asymmetry is near 1, Vzz's sign and axis say little.", "The remaining notes are on the crystal's structure and ground state.", "The magnetic order is undecided, since the lowest states are too close to rank with confidence.", "The ground state's bands, in r²SCAN+rVV10, touch or overlap only slightly, and that functional can close a real gap."]}, "run_times": {"this_property": ["r²SCAN+rVV10 single point with electric field gradients, 2 runs (24 atoms, spin-polarised): 4.1 min (96 k-points) and 7.3 min (225 k-points) on 16 vCPUs (Intel Xeon)."]}}